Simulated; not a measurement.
{"formula": "Fr4PuO5", "space_group": "I4", "property": "magnetic ground state among collinear orders", "method": {"name": "r²SCAN+U (U = 1 eV on Pu)", "program": "dft", "known_error": "Our tests don't give its error for the magnetic order of a compound of Np or Pu, and it can choose the wrong order, or give one to a crystal that really has none."}, "notes": ["The moments are spins alone, and a site's is that within a sphere whose radius is about 0.4 of its atom's shortest bond.", "A label such as O1 counts that element's sites, in the structure's order.", "The values with spin–orbit coupling rest on a further run, with no atom moved and the spins started along c. All the others leave it out. A small change in an actinide's spin doesn't show that the coupling matters little.", "Nearly all the compounds of Fr from which the hull is built are copies of like elements' compounds, so a missing competing phase is likelier than usual.", "The moments on plutonium are the spins alone, without the orbital moment, which opposes the spin and is usually as large or larger. The real moments on plutonium, and their order, may be quite different, or they may vanish."], "caution": "Some of these results are doubtful; see the notes after them.", "structure": {"cell": {"a": 9.169, "c": 6.166}, "sites": [["Fr", "8c", 0.0969, 0.2971, 0], ["Pu", "2a", 0, 0, 0.4735], ["O", "2a", 0, 0, 0.1373], ["O", "8c", 0.0729, 0.2046, 0.5014]], "relaxed_in": "r²SCAN+U (U = 1 eV on Pu)", "starting_structure": "a guess, made by putting other elements into another crystal's structure, with its cell estimated from like compounds, by learned potentials and a fit to DFT's volumes"}, "values": {"magnetic_order": "antiferromagnetic", "kind_of_order_is_decided_in_this_method": true, "net_moment_μB_per_formula_unit": 0.0, "site_moments_μB": {"Pu": [1.97, -1.97], "O1": [0.04, -0.04], "O2": [0.11, -0.11]}, "with_spin_orbit": {"sizes_of_spin_moments_μB": {"Pu": 1.74}}, "without_it_on_the_same_k_points": {"sizes_of_spin_moments_μB": {"Pu": 1.97}}, "list_of_orders": [{"order": "the ground state's order (spins opposed in all of the Pu–Pu pairs at 6.17 Å and half at 7.18 Å)", "energy_meV_per_magnetic_atom": -2.0}, {"order": "parallel spins", "energy_meV_per_magnetic_atom": 0}, {"order": "spins opposed in none of the Pu–Pu pairs at 6.17 Å and half at 7.18 Å", "energy_meV_per_magnetic_atom": 0.1}, {"order": "spins opposed in none of the Pu–Pu pairs at 6.17 Å and all at 7.18 Å", "energy_meV_per_magnetic_atom": 0.1}]}, "ground_state": {"method": "r²SCAN+U", "program": "dft", "energy_above_hull_meV_per_atom": 8}, "notes_on_the_results": {"notes": ["By their coarse meshes of k-points, the list's energies can be several meV off.", "Spins are opposed in all of the Pu–Pu pairs at 6.17 Å and in half at 7.18 Å. The spins form alternating (101) layers, 5.1 Å apart. With its spins parallel, the net moment is 2.00 μB per formula unit, which counts the spin outside the spheres too.", "This is the lowest state found from five collinear starts. The list's distances and energies, per Pu, are from rougher runs with fewer k-points, on the structure relaxed from parallel spins. With the full k-points, and relaxed only where that promised a gain, this state lies 2.0 meV per Pu below parallel spins. Relaxing this order promised next to no gain, so its structure is the one to which the parallel start relaxed. The list leaves out the state without moments, which lies at +872.", "The electrons with a U may settle in several states, and this is the lowest that a search found in this cell."]}}